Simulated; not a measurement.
{"formula": "ScVFe", "space_group": "Imma", "property": "Bader charges", "method": {"name": "r²SCAN, with Bader's analysis of the density", "program": "our DFT code", "known_error": "In our tests on over 100 crystals, our DFT code's and VASP's mean charges of an element differed by 0.01 e in the median, and by about 0.3 e at most, in perchlorates, where our DFT code's match a calculation with all the electrons."}, "notes": ["A Bader charge is not an oxidation state: in a salt it's usually smaller, and in an alloy it also counts how the atoms share the space.", "Our own script averages the atoms' charges, and gives any maximum of the density on a bond between two like atoms of a non-metal or metalloid to those atoms.", "Electrons between the atoms, as in an electride, count as an atom's unless the density has a maximum there.", "The remaining notes are on the crystal's structure and ground state.", "r²SCAN puts the magnetic metals Cr, Fe and Co too low in energy beside many of their compounds, so one that has been made can seem unstable, most of all where that element is among its competing phases.", "r²SCAN can give a metal moments that are too large, or that the real one lacks, and can choose the wrong order."], "values": {"mean_charges_e": {"Sc": 1.41, "V": -0.13, "Fe": -1.28}, "mean_basin_volumes_Å3": {"Sc": 11.6, "V": 16.4, "Fe": 19.6}}, "structure": {"cell": {"a": 5.142, "b": 5.183, "c": 7.148}, "sites": [["Sc", "4e", 0, 0.25, 0.628], ["V", "4c", 0.25, 0.25, 0.25], ["Fe", "4a", 0, 0, 0]], "relaxed_in": "r²SCAN", "starting_structure": "a calculated one from the Alexandria database"}, "ground_state": {"method": "r²SCAN", "program": "our DFT code", "energy_above_hull_meV_per_atom": 39, "magnetic_order": "ferrimagnetic"}, "run_times": {"this_property": ["Our DFT code, r²SCAN single point with Bader charges (6 atoms, 10×10×10 k-mesh, spin-polarised): 25 s on 16 vCPUs (AMD EPYC)."]}}